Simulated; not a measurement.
{"formula": "Ge3N4", "space_group": "P6_3/m", "property": "point defect", "of": {"defect": "O on N's site", "site": ["N", "2c", "1/3", "2/3", 0.25]}, "method": {"name": "r²SCAN supercell at one k-point, searched from several starting structures in PBEsol, corrected for its size, and set against HSE06's band edges", "program": "VASP 6.6.1, with our DFT code for the band edges and the permittivity, and pydefect 0.10.1 for the correction", "known_error": "Twenty donors' levels were 0.15 eV from measured ones on average, but the seven deeper than 0.1 eV were 0.4 off and the worst 1.4; formation energies were 0.5 eV off for Schottky and Frenkel pairs, nearly all in halides, and a like calculation of neutral oxygen vacancies was 0.8 eV off."}, "notes": ["The remaining notes are on the crystal's structure and ground state.", "The gap in r²SCAN is typically 20 to 30% too narrow, by our tests."], "caution": "Some of these results are doubtful; see the notes after them.", "values": {"host_band_gap_eV": 3.7, "stable_charges": [1, -1], "transition_levels": [{"charges": "+1/-1", "above_valence_band_eV": 2.94, "below_conduction_band_eV": 0.76}], "formation_energy_with_fermi_level_at_valence_band_top_eV": {"+1": -1.53, "0": 1.9, "-1": 4.35}, "formation_energy_with_fermi_level_in_mid_gap_eV": 0.32, "growth_for_these_energies": {"chemical_potentials_from_elements_at_0_K_eV": {"O": -2.73, "N": -0.29}, "in_equilibrium_with": ["elemental Ge", "solid GeO₂ from the Materials Project"]}, "capture_of_a_carrier": {"charge_before": -1, "captures": "hole", "zero_phonon_line_eV": 2.45, "relaxation_energy_eV": 0.88, "mean_phonon_energy_meV": 54, "huang_rhys_factor": 16.2, "classical_barrier_to_nonradiative_capture_eV": 0.7, "emission_peak_if_radiative_eV": 1.57, "emission_width_at_300_K_eV": 0.58}}, "structure": {"cell": {"a": 8.044, "c": 3.08}, "sites": [["Ge", "6h", 0.1714, 0.4063, 0.25], ["N", "2c", "1/3", "2/3", 0.25], ["N", "6h", 0.3306, 0.3028, 0.25]], "relaxed_in": "r²SCAN", "starting_structure": "a calculated one from the Materials Project"}, "ground_state": {"method": "r²SCAN", "program": "our DFT code", "energy_above_hull_meV_per_atom": 0, "magnetic_order": "none"}, "notes_on_the_results": {"notes": ["Charges from +1 to −1 were calculated, in a supercell of 84 atoms whose images lie 10.1 Å apart. There, at one mean-value k-point, away from Γ, VASP relaxed ten defect structures with PBEsol, and then, with r²SCAN, the best at each charge that the defect held. A relaxation stops, often at its first step in the second functional, once it is predicted to gain under 4 meV more in the first or 8 meV in the second, and that gain is counted. One that runs out of steps may have up to 50 meV left. The size correction (after Kumagai and Oba) uses a static permittivity of 9.2 to 9.4 by axis. Of two sites it is on the one that is lowest at a charge of +1, by 0.33 eV in PBEsol. Its other charges were started only there, and on another site its levels may differ.", "Aligned by the mean electrostatic potential, HSE06's valence-band top lies 0.63 eV below r²SCAN's, and its conduction-band bottom 0.33 eV above r²SCAN's, whose gap is 2.74 eV with the supercell's settings. Unless it is said below, a deep level stays put while those edges move, so its depth changes by that edge's shift.", "The level (+1/−1) takes more than one electron at once (negative U), and there the charge 0 lies 0.49 eV higher.", "At a charge of +1, it has 3 Ge at 1.90 Å, where N had 3 Ge at 1.83 Å. At a charge of −1, it has 2 Ge at 1.78 Å, where N had 3 Ge at 1.83 Å (of which 1 Ge is now 3.53 Å away), and one Ge atom has moved 1.6 Å away from the defect's site.", "By these energies the crystal can't form from N₂ at 1000 K and 1 bar (−1.03 eV for N), so the growth that needs the least of that gas is taken, whether or not it is the best.", "At a charge of −1 the defect can capture a hole from the valence-band top, which frees 2.45 eV. The atoms then move, by 3.3 amu^½ Å in mass-weighted distance, and give 0.88 eV to phonons, so the emission peaks at 1.57 eV. Of that relaxation, 0.16 eV is the correction for the cell's size, mostly for the ions' polarisation beyond it. The motion and its forces are only those within the cell. By the forces that set off that motion, the phonons' mean energy is 54 meV, and so the Huang–Rhys factor is 16. That makes the band 0.51 eV wide at half its height in the cold, and 0.58 eV at 300 K. The two states' parabolas cross 0.70 eV up, which is the classical barrier to capture without light. Any error in HSE06's gap passes into these energies. This capture is at the level (0/−1), 2.45 eV above the valence-band top and 1.25 eV below the conduction-band bottom. That isn't among the levels above, since the state at a charge of 0 misses being stable by 0.49 eV where it comes nearest. In that state, with one unpaired electron and 44% of the atoms' spin on one Ge, it has 2 Ge at 1.79 Å, where N had 3 Ge at 1.83 Å (of which 1 Ge is now 3.18 Å away), and one Ge atom has moved 1.3 Å away from the defect's site. Stiff modes rule the phonons' mean energy, so the Huang–Rhys factor is a lower bound. The hole is taken from its band's edge, though by this method it first traps itself in this crystal, by 0.29 eV, which would lower the zero-phonon line by as much. In our tests in GaN, this method's emission peaks were 0.15 to 0.9 eV too low.", "With the Fermi level less than 1.53 eV above the valence-band top its energy is below zero, so it would form until it had pushed the Fermi level back.", "Only the nearest neighbours are listed, so longer bonds may be left out. HSE06 often makes so wide a gap too narrow, by a few tenths of an eV or, in the widest, by over 2 eV, so levels may lie further from one edge or both than is given, and one just inside the true gap may be missed. The edges' error also passes into the formation energies of charged states, and of those with a shallow or localised carrier."]}, "run_times": {"this_property": ["Our DFT code, r²SCAN single point (14 atoms, 72 k-points): 7 s on 4 vCPUs (AMD EPYC).", "Our DFT code, HSE06 single point (14 atoms, 72 k-points): 19 s on 16 vCPUs (AMD EPYC).", "Our DFT code, r²SCAN single point with band energies (14 atoms, 160 k-points, bands at 4 k-points): 11 s on 4 vCPUs (AMD EPYC).", "Our DFT code, r²SCAN DFPT Γ-point phonons, permittivity and Born charges with their ground state (14 atoms, 144 k-points, further k-points of its own for the field's response): 40 s on 16 vCPUs (AMD EPYC).", "pydefect, finite-size charge corrections, 13 runs: 2 to 3 s each on 4 vCPUs (AMD EPYC), summing to 30 s.", "Its runs, timed or not, include those on the perfect crystal, and any on an element, but not those behind its hull of competing phases."]}}